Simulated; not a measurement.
{"formula": "Mg2ScTaN4", "space_group": "P2/m", "property": "relaxed structure and formation energy", "method": {"name": "r²SCAN", "program": "dft", "known_error": "On compounds other than oxides and halides in our tests, it missed measured formation enthalpies by 0.06 eV per atom and volumes by 1.6% on average. Its competing phases and elements may have used any of our builds. Put on one zero, their energies agreed within 0.13 meV per atom in nine of ten, but about one magnetic run in fifty ended in another state."}, "notes": ["A learned potential took the relaxation's first steps, and DFT finished it. No distortion of lower symmetry was looked for, except any that an order of spins or orbitals brings, so the crystal may be unstable against one.", "The values with spin–orbit coupling rest on a further run, with no atom moved. All the others leave it out.", "The hull is built from a list of measured and predicted phases of these elements, in the same method. Most of those were relaxed by a learned potential and then loosely by DFT, which in a few left the potential's cell as it was.", "In our tests the cohesive energies of 22 transition metals missed by 0.4 eV per atom on average, and a compound carries its elements' errors in proportion.", "A label such as Mg1 counts that element's sites, in the structure's order.", "The formation energy is relative to hcp Mg, hcp Sc (ferromagnetic in r²SCAN, unlike the real metal; the moments lower that metal by about 40 meV per Sc atom), bcc Ta and N₂ molecules.", "Our list of phases has no other structure of this formula, so none was compared."], "values": {"formation_energy_eV_per_atom": -1.513, "energy_above_hull_meV_per_atom": 24, "cohesive_energy_eV_per_atom": 5.83, "band_gap_eV": 0.79, "gap_is_direct": true, "least_direct_gap_eV": 0.79, "density_g_per_cm3": 6.43, "volume_Å3_per_atom": 10.67, "magnetic_order": "none", "formation_energy_with_spin_orbit_eV_per_atom": -1.511, "band_gap_with_spin_orbit_eV": 0.79, "least_direct_gap_with_spin_orbit_eV": 0.79, "dimensions_of_bonding": 3, "is_polar": false, "nearest_neighbours_Å": {"Ta–N": 2.09, "Sc–N": 2.19, "Mg–N": 2.2}, "neighbours": {"Mg1": "6 N (4 at 2.28 and 2 at 2.30 Å) [MgN₆ octahedron, angles 86 to 94°]", "Mg2": "6 N (2 at 2.20 and 4 at 2.22 Å) [MgN₆ octahedron, angles 86 to 94°]", "Sc": "6 N (4 at 2.19 and 2 at 2.20 Å), 6 Mg (4 at 3.10 and 2 at 3.11 Å), 2 Sc at 3.12 Å and 4 Ta at 3.12 Å [ScN₆ octahedron, angles 85 to 95°]", "Ta": "6 N (2 at 2.09 and 4 at 2.13 Å), 6 Mg (4 at 3.10 and 2 at 3.11 Å), 2 Ta at 3.12 Å and 4 Sc at 3.12 Å [TaN₆ octahedron, angles 86 to 94°]", "N1": "1 Ta at 2.09 Å, 2 Sc at 2.19 Å and 3 Mg (2 at 2.22 and 1 at 2.30 Å)", "N2": "2 Ta at 2.13 Å, 3 Mg (1 at 2.20 and 2 at 2.28 Å) and 1 Sc at 2.20 Å"}, "shortest_distances_of_other_pairs_Å": {"Mg–Mg": 3.12}, "lowest_mixture_of_other_formulas": [{"formula": "Mg2TaN3", "space_group": "C2/m", "share_of_atoms": 0.75, "formation_energy_eV_per_atom": -1.323, "structure_is_by_analogy": true}, {"formula": "ScN", "space_group": "Fm-3m", "share_of_atoms": 0.25, "formation_energy_eV_per_atom": -2.18, "structure_is_from": "the Materials Project"}], "energy_above_that_mixture_meV_per_atom": 24}, "structure": {"cell": {"a": 5.36, "b": 3.119, "c": 5.409, "beta": 109.32}, "sites": [["Mg", "1a", 0, 0, 0], ["Mg", "1f", 0, 0.5, 0.5], ["Sc", "1e", 0.5, 0.5, 0], ["Ta", "1g", 0.5, 0, 0.5], ["N", "2m", 0.265, 0, 0.7409], ["N", "2n", 0.2662, 0.5, 0.2662]], "relaxed_in": "r²SCAN", "before_relaxation": {"source": "a calculated one from the Alexandria database", "space_group": "P2/m", "cell": {"a": 5.397, "b": 3.139, "c": 5.441, "beta": 109.3}, "sites": [["Mg", "1a", 0, 0, 0], ["Mg", "1f", 0, 0.5, 0.5], ["Sc", "1e", 0.5, 0.5, 0], ["Ta", "1g", 0.5, 0, 0.5], ["N", "2m", 0.2649, 0, 0.7415], ["N", "2n", 0.2663, 0.5, 0.2662]]}}, "notes_on_the_results": {"notes": ["Through its 6 N, Mg1 shares edges with 6 Mg, 4 Sc and 2 Ta, and corners with 6 Ta. Through its 6 N, Mg2 shares edges with 6 Mg, 2 Sc and 4 Ta, and corners with 6 Sc. Through its 6 N, Sc shares edges with 6 Mg, 2 Sc and 4 Ta, and corners with 6 Mg. Through its 6 N, Ta shares edges with 6 Mg, 4 Sc and 2 Ta, and corners with 6 Mg.", "No moments survive from a start with parallel spins.", "The band gap is direct, at Γ.", "At its size, the gap in r²SCAN is typically 20 to 40% too narrow, by our tests, and can be under half the real one."]}, "run_times": {"relaxation_and_ground_state": ["The learned potential PET-MAD, first guess at the structure, which DFT may not use (8 atoms): 11 s on 4 vCPUs (AMD EPYC).", "r²SCAN single point, 4 runs (8 atoms): from 6 s (128 k-points) to 17 s (420 k-points) on 4 vCPUs (AMD EPYC), summing to 41 s.", "r²SCAN relaxation (8 atoms, 224 k-points, 6 steps): 6 s on 16 vCPUs (AMD EPYC).", "r²SCAN single point with band energies (8 atoms, 250 k-points, bands at 394 k-points): 13 s on 16 vCPUs (AMD EPYC).", "r²SCAN single point with band energies (8 atoms, 250 k-points, bands at 5 k-points): 8 s on 4 vCPUs (AMD EPYC).", "r²SCAN+SOC single point with band energies (8 atoms, 128 k-points, bands at 13 k-points): 8 s on 16 vCPUs (AMD EPYC).", "Together these used 11 vCPU-minutes."]}}